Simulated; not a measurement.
{"series": "Sb on Al's site in different crystals, at a charge of +2, as a scatterer of heat", "what_changes": "the host, in order of its own conductivity", "about": "These values are gathered from the members' own records, and the series may have further members that aren't given here. A pair of members is compared in the methods that have both. The methods disagree on it if two put it in opposite orders, each by more than any stated margin, and it's otherwise too close to tell if one is within that margin. Signs are counted likewise. A percentage is null where the mean size is within the margin. Agreement between methods doesn't show that they're right.", "quantities": [{"quantity": "the thermal resistivity that 1e20 defects per cm³ add at 300 K, in m K/kW", "methods_and_checks": ["Each value is from VASP's force constants in that method, our T-matrix for one defect, and phono3py's Boltzmann equation, with our own sum over the three lowest branches. HSE06 and PBEsol take part of their force constants from r²SCAN, so the three aren't independent. Scattering by free carriers is left out, and for dopants that give them the measured added resistivity is typically four times r²SCAN's. For other impurities r²SCAN's is typically off by a factor of 1.6, either way. Both missed our pass mark of 1.5. Defects nearly always lower the conductivity, so the tally of signs says little here."], "members": [{"member": "Al2O3", "r²SCAN": 9.64, "HSE06": 9.67, "PBEsol": 10.1}, {"member": "AlAs", "r²SCAN": 18.6, "HSE06": 17.8, "PBEsol": 19.5}, {"member": "AlP", "r²SCAN": 13.4, "HSE06": 13.2, "PBEsol": 14.7}, {"member": "AlN", "r²SCAN": 5.2, "HSE06": 5.2, "PBEsol": 5.64}], "agreement": {"all methods": {"on_each_member's_sign": {"agree": 4, "disagree": 0}, "on_each_pair's_order": {"agree": 6, "disagree": 0}}, "HSE06 against r²SCAN": {"on_each_member's_sign": {"agree": 4, "disagree": 0}, "on_each_pair's_order": {"agree": 6, "disagree": 0}, "mean_difference": -0.243, "mean_absolute_difference_as_percent_of_the_mean_size": 2.2, "mean_absolute_difference_in_changes_between_members_as_percent_of_their_mean_size": 6.1}, "PBEsol against r²SCAN": {"on_each_member's_sign": {"agree": 4, "disagree": 0}, "on_each_pair's_order": {"agree": 6, "disagree": 0}, "mean_difference": 0.775, "mean_absolute_difference_as_percent_of_the_mean_size": 6.6, "mean_absolute_difference_in_changes_between_members_as_percent_of_their_mean_size": 6.9}}}, {"quantity": "the fall in the conductivity, as a mean over directions, at 300 K with 1e20 defects per cm³, in per cent", "methods_and_checks": ["Each value is from VASP's force constants in that method, our T-matrix for one defect, and phono3py's Boltzmann equation, with our own sum over the three lowest branches. HSE06 and PBEsol take part of their force constants from r²SCAN, so the three aren't independent. Scattering by free carriers is left out, and for dopants that give them the measured added resistivity is typically four times r²SCAN's. For other impurities r²SCAN's is typically off by a factor of 1.6, either way. Both missed our pass mark of 1.5. Defects nearly always lower the conductivity, so the tally of signs says little here."], "members": [{"member": "Al2O3", "r²SCAN": 27.2, "HSE06": 26.2, "PBEsol": 26.6}, {"member": "AlAs", "r²SCAN": 65.0, "HSE06": 64.0, "PBEsol": 57.9}, {"member": "AlP", "r²SCAN": 59.0, "HSE06": 58.5, "PBEsol": 55.3}, {"member": "AlN", "r²SCAN": 63.8, "HSE06": 63.5, "PBEsol": 63.5}], "agreement": {"margin": 1.0, "all methods": {"on_each_member's_sign": {"agree": 4, "disagree": 0}, "on_each_pair's_order": {"agree": 5, "disagree": 1}}, "HSE06 against r²SCAN": {"on_each_member's_sign": {"agree": 4, "disagree": 0}, "on_each_pair's_order": {"agree": 5, "disagree": 0, "too_close_to_tell": 1}, "mean_difference": -0.7, "mean_absolute_difference_as_percent_of_the_mean_size": 1.3, "mean_absolute_difference_in_changes_between_members_as_percent_of_their_mean_size": 2.2}, "PBEsol against r²SCAN": {"on_each_member's_sign": {"agree": 4, "disagree": 0}, "on_each_pair's_order": {"agree": 5, "disagree": 1}, "mean_difference": -2.92, "mean_absolute_difference_as_percent_of_the_mean_size": 5.4, "mean_absolute_difference_in_changes_between_members_as_percent_of_their_mean_size": 19.9}}}, {"quantity": "the guest's mean stiffness against being moved alone, as a change in per cent from that of the atom that it replaces", "methods_and_checks": ["Each value is from VASP's force constants in that method, our T-matrix for one defect, and phono3py's Boltzmann equation, with our own sum over the three lowest branches. HSE06 and PBEsol take part of their force constants from r²SCAN, so the three aren't independent. Scattering by free carriers is left out, and for dopants that give them the measured added resistivity is typically four times r²SCAN's. For other impurities r²SCAN's is typically off by a factor of 1.6, either way. Both missed our pass mark of 1.5."], "members": [{"member": "Al2O3", "r²SCAN": 112.0, "HSE06": 122.0, "PBEsol": 110.0}, {"member": "AlAs", "r²SCAN": 15.0, "HSE06": 21.0, "PBEsol": 13.0}, {"member": "AlP", "r²SCAN": 20.0, "HSE06": 27.0, "PBEsol": 18.0}, {"member": "AlN", "r²SCAN": 55.0, "HSE06": 64.0, "PBEsol": 55.0}], "agreement": {"margin": 2.0, "all methods": {"on_each_member's_sign": {"agree": 4, "disagree": 0}, "on_each_pair's_order": {"agree": 6, "disagree": 0}}, "HSE06 against r²SCAN": {"on_each_member's_sign": {"agree": 4, "disagree": 0}, "on_each_pair's_order": {"agree": 6, "disagree": 0}, "mean_difference": 8.0, "mean_absolute_difference_as_percent_of_the_mean_size": 15.8, "mean_absolute_difference_in_changes_between_members_as_percent_of_their_mean_size": 4.3}, "PBEsol against r²SCAN": {"on_each_member's_sign": {"agree": 4, "disagree": 0}, "on_each_pair's_order": {"agree": 6, "disagree": 0}, "mean_difference": -1.5, "mean_absolute_difference_as_percent_of_the_mean_size": 3.0, "mean_absolute_difference_in_changes_between_members_as_percent_of_their_mean_size": 1.8}}}]}